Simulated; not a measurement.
{"formula": "Ti3Pd4Sb4", "space_group": "I-42m", "property": "electronic permittivity and Born charges", "method": {"name": "HSE06 perturbation theory, with the ions held, on the structure from r²SCAN", "program": "dft", "known_error": "In our tests of HSE06 on 19 crystals without moments, the electronic permittivity was typically 2% from the measured one, and at worst 35% too low."}, "notes": ["Those differ slightly, which adds to the error of any difference between the runs, and can by itself fail a check.", "The structure's stability wasn't tested in HSE06.", "The values leave out spin–orbit coupling."], "caution": "Some of these results are doubtful; see the notes after them.", "structure": {"cell": {"a": 6.179, "c": 12.173}, "sites": [["Ti", "2a", 0, 0, 0], ["Ti", "4d", 0, 0.5, 0.25], ["Pd", "8i", 0.2358, 0.2358, 0.1293], ["Sb", "4c", 0, 0.5, 0], ["Sb", "4e", 0, 0, 0.2635]], "relaxed_in": "r²SCAN", "starting_structure": "a calculated one from the Open Quantum Materials Database"}, "values": {"electronic_permittivity": null, "refractive_index": null, "principal_refractive_indices": null, "birefringence": null, "reflectance_below_the_gap": null, "electronic_polarisability_Å3_per_formula_unit": null, "electronic_permittivity_tensor": null, "born_charges_e": null}, "ground_state": {"method": "r²SCAN", "program": "dft", "energy_above_hull_meV_per_atom": 0, "magnetic_order": "none"}, "notes_on_the_results": {"notes": ["The numbers that follow are only as calculated, and are too unsure to count as results. The response to a field didn't converge with the k-points of our usual mesh, and no finer one was run.", "Electronic permittivity ε∞, with the ions held: 18.21 in the plane of a and b and 17.82 along c, with a mean of 18.08. Well below the gap and above the vibrations, the mean gives a refractive index of 4.252, and the birefringence is 0.045, with the lower index for a field along c.", "Born charges in e, as means over directions: Ti1 +2.94 (principal values +2.49, +3.16 and +3.16), Ti2 +2.80, Pd −3.23 (principal values −3.50, −3.45 and −2.72), Sb1 +0.94 (principal values +0.64, +0.73 and +1.44), Sb2 +1.25 (principal values +1.03, +1.18 and +1.55).", "Where the gap without exact exchange is narrow or closed, as it is here, HSE06's electronic permittivity can be far off.", "The remaining notes are on the crystal's structure and ground state.", "Without spin–orbit coupling, a narrow gap in r²SCAN of a compound of Sb, Te, Hg or Tl can be too wide as well as too narrow."]}, "run_times": {"this_property": ["HSE06 single point (11 atoms, 32 k-points): 26 s on 16 vCPUs (AMD EPYC).", "HSE06 DFPT permittivity and Born charges with their ground state (11 atoms, 32 k-points): 17 min on 16 vCPUs (AMD EPYC).", "r²SCAN DFPT permittivity and Born charges with their ground state (11 atoms, 32 k-points): 4.5 min on 4 vCPUs (AMD EPYC).", "r²SCAN DFPT permittivity and Born charges with their ground state (11 atoms, 5×5×5 k-mesh, further k-points of its own for the field's response): 1.8 min on 4 vCPUs (AMD EPYC).", "Together these used 5.1 vCPU-hours."]}}